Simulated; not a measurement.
{"formula": "SrLaCoO4", "space_group": "Cmcm", "property": "electric field gradients and quadrupole couplings", "method": {"name": "r²SCAN+U (U = 2.3 eV on Co)", "program": "dft", "known_error": "In our tests on 74 crystals, none a known magnet or with a U, 83 quadrupole couplings lay typically 10% from the measured ones, but small ones can be far off, and in four salts with nearly degenerate d orbitals Fe's Mössbauer splittings were mostly 1.6 to 3 times too large."}, "notes": ["The gradients are for atoms at rest. Vzz is the tensor's principal value of largest size. A coupling is the size of eQVzz/h, for the isotope's tabulated quadrupole moment Q (Stone, IAEA, INDC(NDS)-0833, 2021). A site's number counts its element's sites in the structure's order.", "The remaining notes are on the crystal's structure and ground state.", "In a compound of low-spin Fe, Co or Ni without moments, the gap in r²SCAN+U can be too wide as well as too narrow."], "values": {"sites": {"Sr": {"Vzz_1e21_V_per_m2": -2.35, "asymmetry": 0.28, "isotope": "87Sr", "quadrupole_coupling_size_MHz": 17.3, "highest_NQR_line_MHz": 2.87}, "La": {"Vzz_1e21_V_per_m2": -7.93, "asymmetry": 0.26, "isotope": "139La", "quadrupole_coupling_size_MHz": 39.5, "highest_NQR_line_MHz": 8.41}, "Co": {"Vzz_1e21_V_per_m2": -0.93, "asymmetry": 0.18, "Vzz_axis": "along b (towards a neighbouring O)", "isotope": "59Co", "quadrupole_coupling_size_MHz": 9.43, "highest_NQR_line_MHz": 2.01}, "O1": {"Vzz_1e21_V_per_m2": 4.58, "asymmetry": 0.35, "isotope": "17O", "quadrupole_coupling_size_MHz": 2.84, "highest_NQR_line_MHz": 0.832}, "O2": {"Vzz_1e21_V_per_m2": 7.07, "asymmetry": 0.25, "isotope": "17O", "quadrupole_coupling_size_MHz": 4.38, "highest_NQR_line_MHz": 1.3}, "O3": {"Vzz_1e21_V_per_m2": 11.6, "asymmetry": 0.26, "isotope": "17O", "quadrupole_coupling_size_MHz": 7.21, "highest_NQR_line_MHz": 2.13}}}, "structure": {"cell": {"a": 5.367, "b": 12.319, "c": 5.379}, "sites": [["Sr", "4c", 0, 0.1067, 0.25], ["La", "4c", 0, 0.3859, 0.25], ["Co", "4c", 0, 0.7499, 0.25], ["O", "4c", 0, 0.5837, 0.25], ["O", "4c", 0, 0.9069, 0.25], ["O", "8d", 0.25, 0.25, 0]], "relaxed_in": "r²SCAN+U (U = 2.3 eV on Co)", "starting_structure": "a calculated one from the Materials Project"}, "ground_state": {"method": "r²SCAN+U", "program": "dft", "energy_above_hull_meV_per_atom": 11, "magnetic_order": "none"}, "notes_on_the_results": {"notes": ["By Löwdin's projections, Co's d orbitals hold 7.25 electrons, and dxy + dx²−y² − (dxz + dyz)/2 − dz² is −0.07, with z along the axis of Vzz. These counts move charge from anions to cations, so they compare only between sites with like neighbours, and to about 0.03 electron. A positive imbalance makes Vzz more positive, but uneven p orbitals, which aren't counted, often outweigh it.", "The remaining notes are on the crystal's structure and ground state.", "The crystal's relaxation began in space group C222_1 with 14 atoms in the primitive cell, and ended within 0.03 Å of the higher symmetry of space group Cmcm.", "The crystal lies 11 meV per atom above another structure of this formula, one from our own calculations in space group C2/m."]}, "run_times": {"this_property": ["r²SCAN+U single point with electric field gradients (14 atoms, 200 k-points): 34 s on 4 vCPUs (AMD EPYC).", "r²SCAN+U single point (14 atoms, 200 k-points): 45 s on 4 vCPUs (AMD EPYC).", "Together these used 5.3 vCPU-minutes."]}}